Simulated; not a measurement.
{"material": "amorphous Sn₃₉In₂₂Zn₂₂Al₁₇ oxide", "nominal_atomic_percent": {"Al": 6.58, "In": 8.51, "O": 61.32, "Sn": 15.09, "Zn": 8.51}, "how_its_cells_were_made": "The learned potential PET-MAD-S 1.6 cooled 6 melts of about 100 atoms (starting temperature 3400 to 4000 K) at 76 to 89 K/ps, with its pressure corrected to DFT's, to 45% of their starting temperature, and then to 300 K in a few ps. VASP, in r²SCAN+rVV10 without spin, then relaxed each glass's atoms and volume at 0 K. Springs kept the hot anions from pairing. So fast a quench leaves more disorder than a real glass has, and the composition may really crystallise or unmix.", "cell": "Number 1 of 6. One cell's values scatter about the glass's.", "atoms_in_the_cell": {"Al": 7, "In": 9, "O": 62, "Sn": 15, "Zn": 8}, "structure": {"method": "A learned potential's quench, last relaxed in r²SCAN+rVV10 by our DFT code.", "cubic_cell_side_angstrom": 10.745, "positions_angstrom": {"Al": [[0.77, 0.12, 6.69], [2.88, 2.46, 6.8], [1.69, 6.49, 9.21], [4.26, 8.88, 2.73], [9.07, 10.67, 10.38], [8.81, 9.65, 7.24], [1.13, 9.69, 3.91]], "In": [[0.62, 2.85, 4.64], [3.02, 5.07, 5.12], [5.19, 10.36, 7.07], [8.7, 3.57, 2.18], [5.49, 2.92, 3.48], [6.55, 6.6, 1.69], [8.38, 1.39, 5.42], [9.49, 9.0, 2.14], [9.03, 6.37, 3.71]], "O": [[6.97, 7.18, 8.01], [4.87, 7.25, 2.72], [1.68, 4.23, 3.5], [2.92, 9.42, 3.78], [4.04, 8.5, 7.66], [6.09, 10.03, 8.94], [1.15, 9.44, 5.72], [5.25, 7.67, 9.96], [6.41, 2.09, 5.16], [5.54, 1.68, 7.92], [4.21, 3.48, 6.14], [1.68, 4.0, 6.3], [0.91, 6.53, 7.67], [0.0, 0.5, 10.47], [8.04, 2.56, 7.33], [8.06, 1.37, 9.9], [7.06, 2.23, 2.28], [3.29, 5.7, 8.96], [7.39, 7.16, 5.16], [9.42, 8.05, 6.81], [7.86, 9.56, 0.56], [9.75, 0.23, 6.58], [10.55, 8.27, 3.92], [2.1, 6.61, 1.94], [10.39, 7.99, 0.58], [1.37, 10.56, 8.25], [2.89, 4.22, 0.88], [10.66, 3.02, 1.58], [7.79, 6.74, 10.68], [1.36, 1.65, 6.17], [0.84, 9.77, 2.06], [7.4, 5.12, 2.99], [5.36, 5.17, 0.58], [3.45, 9.4, 1.22], [9.25, 5.0, 8.2], [9.35, 2.8, 4.2], [2.14, 6.96, 5.08], [4.91, 2.47, 0.01], [9.19, 0.42, 1.59], [5.04, 9.25, 5.26], [0.71, 5.53, 10.36], [7.05, 4.84, 6.09], [3.68, 0.82, 6.3], [8.77, 9.53, 8.99], [8.15, 10.49, 3.87], [9.95, 5.48, 2.04], [4.62, 4.76, 3.67], [2.87, 2.77, 8.63], [7.85, 7.92, 2.8], [7.31, 10.02, 6.38], [0.81, 0.81, 3.68], [5.8, 9.76, 2.95], [3.59, 0.3, 9.8], [9.92, 5.84, 5.5], [4.11, 1.4, 2.93], [8.42, 4.01, 10.7], [5.65, 4.57, 8.61], [0.19, 2.8, 8.8], [5.76, 0.22, 0.72], [4.58, 6.31, 6.14], [2.07, 1.62, 0.74], [2.15, 8.05, 9.87]], "Sn": [[0.43, 7.49, 5.91], [1.1, 4.77, 1.6], [4.93, 6.68, 8.11], [1.63, 1.31, 9.44], [0.38, 1.08, 1.71], [3.85, 0.79, 1.02], [3.99, 4.06, 9.96], [6.11, 3.25, 6.84], [8.34, 6.21, 6.84], [7.19, 0.24, 2.1], [6.04, 1.14, 9.71], [7.12, 8.44, 9.7], [1.61, 8.26, 0.98], [6.91, 9.02, 4.58], [9.0, 3.06, 9.02]], "Zn": [[0.42, 4.56, 7.63], [5.96, 5.8, 4.74], [3.54, 8.09, 5.75], [3.79, 9.12, 9.57], [6.89, 5.0, 10.1], [9.67, 6.2, 0.06], [3.72, 0.33, 4.51], [3.89, 5.62, 1.97]]}}, "density": {"method": "The volume that VASP's r²SCAN+rVV10 gave after the learned potential's quench.", "known_error": "It was 4% from the measured density (root mean square) in 45 oxide glasses and dense films.", "g_per_cm3": 6.05}, "thermal_conductivity": {"method": "Calculated by the harmonic theory of Allen and Feldman, in r²SCAN+rVV10 without spin, by our plane-wave PAW DFT code. That relaxed the cell's atoms again at its volume, to 0.003 eV/Å, and found its force constants by perturbation theory, at 500 eV and Γ. They were interpolated to 4×4×4 wavevectors, with the long-ranged forces of the Born charges. A mode's diffusivity sums its couplings to the others by the heat flux, and we gave that sum's delta function a Gaussian's standard deviation of 1.1 meV, which is four spacings of the lower half of the modes. The modes have Bose–Einstein statistics, and the structure is frozen at every temperature. Anharmonicity, the long free paths of sound waves, any electrons' heat and a film's interfaces are left out.", "known_error": "It usually reads low, and it failed its check on films. For about 55 bulk oxide glasses at room temperature, it gave a median 0.8 of the measured value, and 0.65 to 1.1 for eight in ten. About a quarter of those were measured as diffusivities, which we multiplied by our own heat capacities. For 19 oxide and nitride films the median was 0.8 too, but that range was 0.5 to 1.6, and it predicted the changes between one laboratory's films no better than assuming none. In–Zn and In–Ga–Zn oxides read 0.45 to 0.75, and no oxide of Hf or Zr could be checked. Other temperatures are nearly unchecked, and the cold values can be much lower still, as Si₃N₄'s was at 100 K.", "at_300_k_w_per_m_k": 0.813, "along_x_y_and_z_at_300_k_w_per_m_k": [0.859, 0.807, 0.773], "by_temperature_w_per_m_k": {"100 K": 0.427, "150 K": 0.579, "200 K": 0.685, "250 K": 0.76, "300 K": 0.813, "400 K": 0.877, "500 K": 0.913, "600 K": 0.934}}, "dielectric_response": {"method": "Perturbation theory in r²SCAN+rVV10 by our DFT code, on a shifted 2×2×2 mesh, with the ions' part from the harmonic modes at Γ. One soft mode can dominate that part in a cell.", "known_error": "These weren't themselves checked against measurements. In 356 oxide cells both constants were a median 2% above those of a method in VASP, whose static constant erred by about 25% against measured oxides. That one was 1.6 to 1.8 times too high for five of nine films with much La or Zr, and only 0.4 to 0.6 of the four highest measured constants, those of Nb₂O₅, SrTa₂O₆, LaLuO₃ and a bismuth borate.", "electronic_dielectric_constant": 4.06, "static_dielectric_constant": 13.4, "mean_born_charges_e": {"Al": 2.88, "In": 3.26, "O": -2.06, "Sn": 4.04, "Zn": 2.18}}, "run_times": ["r²SCAN+rVV10 relaxation, perturbation theory with a field and Allen–Feldman sums in our DFT code (101 atoms): 816 s on 16 vCPUs (Intel Xeon)."]}